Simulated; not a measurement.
{"material": "Nb₃Sn on AlN(10-10)", "family": "contacts to nitride semiconductors", "design": {"semiconductor": "AlN", "face": "(10-10)", "contact": "Nb3Sn"}, "name": "Nb₃Sn on AlN(10-10)", "semiconductor": "AlN", "semiconductor_face": "(10-10)", "contact": "Nb3Sn", "contact_structure": "relaxed from COD 1523423", "contact_space_group": "Pm-3n", "spin": "none, so any magnetic order is left out", "terminating_element": null, "segregated_element": null, "method": "Periodic cells of alternating semiconductor and contact, each with two interfaces and its own orientation of the contact, which takes the strain. The learned potential PET-MAD chose each cell's endings and arrangement. Our DFT code then relaxed all but the semiconductor's middle in r²SCAN (PAW, 480 eV). A barrier joins r²SCAN's Fermi level to the bulk's HSE06 band edges through the electrostatic potential in that middle, with spin–orbit coupling in the valence edge. It and the interface energy are means of the cell's two interfaces. The interface energy is against the bulk semiconductor and the strained contact, whose strain energy is the learned potential's, at the chemical potentials given, which are in the middle of any range that is left free, and against the pure element for any added atoms. That with no reservoir has each cell at the potentials that favour it least, of those that the two crystals allow. A relaxation has settled once its forces are under 0.12 eV/Å and the next step promises under 0.03 eV, or once they are under 0.35 eV/Å and two steps have gained under 0.03 eV.", "check_against_measurements": {"summary": "This method failed its comparison with measurements on such contacts. Against published electron barriers of 13 contacts on GaN and AlN, it was 1.16 eV off (root mean square), though studies of n-type and p-type layers differ by more than that among themselves. Within one study, the difference between two contacts was 1.00 eV off, which is worse than the 0.42 eV of predicting none. AlGaN₂, BN, most compounds and interface energies are unchecked. That comparison came before the search was made to favour stoichiometric faces, and a rerun of most of its cases was still worse than predicting none. The calculated gaps of GaN and AlN are 3.15 and 5.61 eV, against a measured 3.43 (Liu et al., MRS Proceedings) and 6.02 (Physical Review B 82, 075208, 2010). So these values are this method's, and aren't known to be a real contact's.", "properties": {}}, "notes": ["with one cell, the barrier is that of the arrangement found, and another search could give a different one", "every interface is clean and at 0 K; the search lets the outer 3 to 4 Å of each crystal mix, which for a reactive metal can take up most or all of the contact, as that may be only 11 Å thick", "the search is short and can miss the lowest arrangement, and the barriers have no image lowering or band bending", "the k-mesh is shifted to leave out the zone's centre, so states at a band's very edge aren't sampled; a negative barrier means that the Fermi level lies in the band, and its size is rough", "VASP supplied the band edges' small steps from the k-mesh to the true extrema, and the spin–orbit shift", "in choosing the cells, any more or less N than a stoichiometric face has was priced at whichever end of the semiconductor's range of chemical potentials favours it least"], "electron_barrier_eV": 2.68, "hole_barrier_eV": 2.93, "hse06_band_gap_eV": 5.61, "interface_energy_J_per_m2": 2.37, "interface_energy_with_no_reservoir_J_per_m2": 2.39, "values_are": "means over the cells", "cells_without_a_result": 0, "barrier_standard_error_eV": 0.27, "barrier_standard_error_is": "from the 0.27 eV by which such a contact's cells usually scatter", "chemical_potentials_against_the_elements_eV": {"Al": -1.63, "N": -1.63, "Nb": -0.17, "Sn": -0.51}, "cells": [{"contact_face": "(210)", "contact_strains_percent": [4.8, -6.2], "area_angstrom2": 61.8, "formula": "Al72N72Nb35Sn12", "electron_barrier_eV": 2.68, "hole_barrier_eV": 2.93, "interface_energy_J_per_m2": 2.37, "k_mesh": [6, 2, 1], "largest_force_eV_per_angstrom": 0.035, "relaxation_settled": true, "thickest_mixed_layer_angstrom": 0.0, "contact_atoms": 47, "contact_atoms_over_3.6_angstrom_from_the_semiconductors": 31, "structure_from_the_learned_potential": {"lattice_angstrom": [[0.0, 4.974, 0.0], [-12.424, 0.0, 0.0], [2.787, -0.888, 39.157]], "species": ["Nb", "Sn", "Nb", "Nb", "Nb", "Nb", "Sn", "Nb", "Sn", "Nb", "Sn", "Nb", "Nb", "Nb", "Nb", "N", "Al", "Al", "Al", "Al", "N", "N", "N", "N", "Al", "N", "Al", "N", "N", "Al", "Al", "N", "N", "Al", "Al", "Al", "Al", "N", "N", "N", "N", "N", "N", "Al", "Al", "Al", "Al", "Al", "N", "Al", "N", "Al", "N", "Al", "N", "Al", "N", "Al", "N", "Al", "N", "Al", "N", "Al", "N", "Al", "N", "Al", "N", "Al", "N", "Al", "N", "Al", "N", "Al", "N", "Al", "N", "Al", "N", "Al", "N", "Al", "N", "Al", "N", "Al", "N", "Al", "N", "Al", "N", "Al", "N", "Al", "N", "Al", "N", "Al", "N", "Al", "N", "Al", "N", "Al", "N", "Al", "N", "Al", "N", "Al", "N", "Al", "N", "Al", "N", "Al", "N", "Al", "N", "Al", "N", "Al", "N", "Al", "N", "Al", "Al", "Al", "Al", "N", "N", "N", "N", "Al", "N", "N", "Al", "Al", "N", "N", "Al", "Al", "N", "Al", "Al", "Al", "N", "N", "N", "Al", "N", "N", "Al", "N", "Al", "N", "Al", "Nb", "Sn", "Nb", "Nb", "Nb", "Nb", "Sn", "Nb", "Nb", "Nb", "Nb", "Sn", "Nb", "Nb", "Sn", "Nb", "Nb", "Nb", "Sn", "Nb", "Nb", "Nb", "Sn", "Nb", "Nb", "Nb", "Sn", "Nb", "Nb", "Nb", "Sn", "Nb"], "cartesian_positions_angstrom": [[-9.563, 0.77, -16.378], [-6.433, 0.765, -16.36], [-0.32, 4.429, -16.325], [-3.392, 0.7, -16.161], [-0.349, 1.926, -16.278], [-5.037, 3.215, -15.561], [-10.321, 3.246, -15.375], [-7.911, 4.993, -14.012], [-1.456, 0.602, -13.884], [-10.911, 0.622, -13.878], [-4.77, 0.494, -13.692], [-2.908, 3.09, -13.643], [-12.338, 3.06, -13.222], [-6.541, 2.729, -13.163], [-9.178, 2.676, -12.957], [-3.111, 3.09, -11.344], [-12.38, 0.084, -11.244], [-3.115, 4.958, -11.24], [-9.308, 5.021, -11.236], [-6.261, 5.003, -11.212], [0.001, 3.132, -11.189], [-6.215, 3.11, -11.161], [-9.315, 3.116, -11.023], [-1.558, 0.615, -10.384], [-1.592, 2.515, -10.384], [-4.662, 0.602, -10.359], [-4.624, 2.502, -10.372], [-10.862, 0.619, -10.303], [-7.769, 0.607, -10.279], [-10.894, 2.502, -10.255], [-7.739, 2.49, -10.223], [-1.566, 3.085, -8.58], [-4.647, 3.08, -8.57], [-1.556, 4.984, -8.54], [-4.658, 4.977, -8.525], [-10.872, 4.98, -8.487], [-7.766, 4.974, -8.469], [-10.886, 3.088, -8.491], [-7.754, 3.085, -8.471], [-3.104, 0.597, -7.649], [-0.016, 0.601, -7.638], [-6.197, 0.597, -7.626], [-9.322, 0.601, -7.611], [-3.104, 2.498, -7.639], [-0.025, 2.5, -7.621], [-6.186, 2.495, -7.61], [-9.323, 2.496, -7.593], [-6.208, 0.012, -5.817], [-6.205, 3.088, -5.834], [-3.105, 0.014, -5.831], [-3.106, 3.086, -5.852], [-0.004, 0.015, -5.824], [-0.007, 3.089, -5.84], [-9.319, 0.012, -5.809], [-9.319, 3.09, -5.823], [-7.765, 2.501, -4.931], [-7.765, 0.602, -4.931], [-4.659, 2.501, -4.931], [-4.659, 0.602, -4.931], [-1.553, 2.501, -4.931], [-1.553, 0.602, -4.931], [-10.871, 2.501, -4.931], [-10.871, 0.602, -4.931], [-4.659, 0.014, -3.138], [-4.659, 3.089, -3.138], [-1.553, 0.014, -3.138], [-1.553, 3.089, -3.138], [-10.871, 0.014, -3.138], [-10.871, 3.089, -3.138], [-7.765, 0.014, -3.138], [-7.765, 3.089, -3.138], [-6.212, 2.501, -2.242], [-6.212, 0.602, -2.242], [-3.106, 2.501, -2.242], [-3.106, 0.602, -2.242], [0.0, 2.501, -2.242], [0.0, 0.602, -2.242], [-9.318, 2.501, -2.242], [-9.318, 0.602, -2.242], [-3.106, 0.014, -0.448], [-3.106, 3.089, -0.448], [0.0, 0.014, -0.448], [0.0, 3.089, -0.448], [-9.318, 0.014, -0.448], [-9.318, 3.089, -0.448], [-6.212, 0.014, -0.448], [-6.212, 3.089, -0.448], [-4.659, 2.501, 0.448], [-4.659, 0.602, 0.448], [-1.553, 2.501, 0.448], [-1.553, 0.602, 0.448], [-10.871, 2.501, 0.448], [-10.871, 0.602, 0.448], [-7.765, 2.501, 0.448], [-7.765, 0.602, 0.448], [-1.553, 0.014, 2.242], [-1.553, 3.089, 2.242], [-10.871, 0.014, 2.242], [-10.871, 3.089, 2.242], [-7.765, 0.014, 2.242], [-7.765, 3.089, 2.242], [-4.659, 0.014, 2.242], [-4.659, 3.089, 2.242], [-3.106, 2.501, 3.138], [-3.106, 0.602, 3.138], [0.0, 2.501, 3.138], [0.0, 0.602, 3.138], [-9.318, 2.501, 3.138], [-9.318, 0.602, 3.138], [-6.212, 2.501, 3.138], [-6.212, 0.602, 3.138], [0.0, 0.014, 4.931], [0.0, 3.089, 4.931], [-9.318, 0.014, 4.931], [-9.318, 3.089, 4.931], [-6.212, 0.014, 4.931], [-6.212, 3.089, 4.931], [-3.106, 0.014, 4.931], [-3.106, 3.089, 4.931], [-1.549, 2.5, 5.813], [-1.552, 0.604, 5.832], [-10.868, 2.502, 5.831], [-10.871, 0.601, 5.845], [-7.768, 2.501, 5.818], [-7.767, 0.604, 5.836], [-4.661, 2.502, 5.818], [-4.66, 0.604, 5.835], [-1.544, 4.984, 7.606], [-7.774, 4.986, 7.616], [-4.664, 4.991, 7.613], [-10.865, 4.985, 7.628], [-7.776, 3.09, 7.62], [-1.538, 3.087, 7.62], [-4.664, 3.09, 7.631], [-10.865, 3.085, 7.65], [-3.093, 2.494, 8.471], [-3.096, 0.603, 8.506], [-6.222, 0.605, 8.521], [-6.234, 2.499, 8.495], [-12.421, 2.49, 8.515], [-0.003, 0.593, 8.538], [-9.316, 0.596, 8.55], [-9.304, 2.494, 8.532], [-3.101, 4.992, 10.275], [-3.074, 3.108, 10.282], [-6.222, 5.0, 10.3], [-0.002, 4.976, 10.31], [-9.31, 4.984, 10.335], [-6.254, 3.116, 10.311], [-0.005, 3.078, 10.361], [-9.281, 3.089, 10.362], [-4.659, 2.546, 11.079], [-4.643, 0.667, 11.098], [-10.883, 0.621, 11.182], [-10.85, 2.5, 11.219], [-7.763, 0.612, 11.241], [-1.57, 2.483, 11.218], [-1.56, 0.593, 11.223], [-7.746, 2.52, 11.359], [-4.716, 0.775, 13.168], [-11.059, 4.801, 13.211], [-1.704, 4.905, 13.212], [-7.522, 0.079, 13.241], [-4.981, 3.358, 13.731], [-9.884, 2.413, 14.062], [-2.319, 2.383, 14.452], [-7.413, 2.344, 14.901], [-12.294, 1.066, 15.586], [-9.192, 4.8, 15.482], [-3.014, 4.84, 15.708], [-6.147, 4.848, 15.829], [-12.302, 3.554, 15.728], [-4.838, 2.329, 16.32], [-9.808, 2.311, 16.919], [-2.42, 2.333, 17.478], [-4.169, 4.804, 18.047], [-7.374, 3.554, 18.116], [-1.127, 4.819, 18.078], [-7.367, 1.091, 18.125], [-10.527, 4.802, 18.092], [-12.292, 2.324, 18.688], [-4.857, 2.323, 19.297], [-9.961, 2.319, 19.887], [-11.741, 4.793, 20.484], [-2.393, 3.559, 20.488], [-8.673, 4.811, 20.478], [-2.391, 1.082, 20.476], [-5.576, 4.809, 20.496], [-7.317, 2.335, 20.986], [-12.41, 2.301, 21.728], [-4.916, 2.35, 22.342]]}, "structure_relaxed_in_r2scan": {"lattice_angstrom": [[0.0, 4.974, 0.0], [-12.424, 0.0, 0.0], [2.819, -0.856, 39.145]], "species": ["Nb", "Sn", "Nb", "Nb", "Nb", "Nb", "Sn", "Nb", "Sn", "Nb", "Sn", "Nb", "Nb", "Nb", "Nb", "N", "Al", "Al", "Al", "Al", "N", "N", "N", "N", "Al", "N", "Al", "N", "N", "Al", "Al", "N", "N", "Al", "Al", "Al", "Al", "N", "N", "N", "N", "N", "N", "Al", "Al", "Al", "Al", "Al", "N", "Al", "N", "Al", "N", "Al", "N", "Al", "N", "Al", "N", "Al", "N", "Al", "N", "Al", "N", "Al", "N", "Al", "N", "Al", "N", "Al", "N", "Al", "N", "Al", "N", "Al", "N", "Al", "N", "Al", "N", "Al", "N", "Al", "N", "Al", "N", "Al", "N", "Al", "N", "Al", "N", "Al", "N", "Al", "N", "Al", "N", "Al", "N", "Al", "N", "Al", "N", "Al", "N", "Al", "N", "Al", "N", "Al", "N", "Al", "N", "Al", "N", "Al", "N", "Al", "N", "Al", "N", "Al", "N", "Al", "Al", "Al", "Al", "N", "N", "N", "N", "Al", "N", "N", "Al", "Al", "N", "N", "Al", "Al", "N", "Al", "Al", "Al", "N", "N", "N", "Al", "N", "N", "Al", "N", "Al", "N", "Al", "Nb", "Sn", "Nb", "Nb", "Nb", "Nb", "Sn", "Nb", "Nb", "Nb", "Nb", "Sn", "Nb", "Nb", "Sn", "Nb", "Nb", "Nb", "Sn", "Nb", "Nb", "Nb", "Sn", "Nb", "Nb", "Nb", "Sn", "Nb", "Nb", "Nb", "Sn", "Nb"], "cartesian_positions_angstrom": [[-9.513, 0.736, -16.36], [-6.425, 0.756, -16.36], [-0.305, 4.445, -16.34], [-3.386, 0.747, -16.152], [-0.354, 1.934, -16.314], [-4.995, 3.216, -15.523], [-10.357, 3.206, -15.411], [-7.968, 5.071, -13.99], [-1.406, 0.612, -13.88], [-10.851, 0.61, -13.883], [-4.806, 0.525, -13.686], [-2.85, 3.108, -13.623], [-12.278, 3.076, -13.217], [-6.639, 2.799, -13.219], [-9.233, 2.752, -12.952], [-3.097, 3.104, -11.357], [-12.358, 0.1, -11.243], [-3.113, 4.98, -11.273], [-9.316, 5.053, -11.227], [-6.274, 5.002, -11.222], [0.011, 3.15, -11.173], [-6.231, 3.11, -11.18], [-9.311, 3.129, -10.999], [-1.555, 0.628, -10.379], [-1.582, 2.523, -10.401], [-4.665, 0.609, -10.36], [-4.631, 2.512, -10.413], [-10.861, 0.638, -10.253], [-7.767, 0.618, -10.251], [-10.895, 2.514, -10.25], [-7.733, 2.497, -10.228], [-1.564, 3.093, -8.574], [-4.648, 3.085, -8.578], [-1.555, 4.995, -8.563], [-4.656, 4.987, -8.55], [-10.872, 4.988, -8.483], [-7.764, 4.98, -8.477], [-10.884, 3.098, -8.47], [-7.752, 3.09, -8.457], [-3.104, 0.603, -7.65], [-0.021, 0.607, -7.627], [-6.192, 0.6, -7.62], [-9.318, 0.604, -7.597], [-3.106, 2.505, -7.655], [-0.028, 2.506, -7.625], [-6.181, 2.499, -7.621], [-9.321, 2.5, -7.596], [-6.206, 0.013, -5.827], [-6.204, 3.088, -5.827], [-3.105, 0.017, -5.845], [-3.106, 3.087, -5.848], [-0.006, 0.016, -5.831], [-0.007, 3.09, -5.829], [-9.318, 0.012, -5.813], [-9.318, 3.091, -5.811], [-7.765, 2.501, -4.931], [-7.765, 0.602, -4.931], [-4.659, 2.501, -4.931], [-4.659, 0.602, -4.931], [-1.553, 2.501, -4.931], [-1.553, 0.602, -4.931], [-10.871, 2.501, -4.931], [-10.871, 0.602, -4.931], [-4.659, 0.014, -3.138], [-4.659, 3.089, -3.138], [-1.553, 0.014, -3.138], [-1.553, 3.089, -3.138], [-10.871, 0.014, -3.138], [-10.871, 3.089, -3.138], [-7.765, 0.014, -3.138], [-7.765, 3.089, -3.138], [-6.212, 2.501, -2.242], [-6.212, 0.602, -2.242], [-3.106, 2.501, -2.242], [-3.106, 0.602, -2.242], [0.0, 2.501, -2.242], [0.0, 0.602, -2.242], [-9.318, 2.501, -2.242], [-9.318, 0.602, -2.242], [-3.106, 0.014, -0.448], [-3.106, 3.089, -0.448], [0.0, 0.014, -0.448], [0.0, 3.089, -0.448], [-9.318, 0.014, -0.448], [-9.318, 3.089, -0.448], [-6.212, 0.014, -0.448], [-6.212, 3.089, -0.448], [-4.659, 2.501, 0.448], [-4.659, 0.602, 0.448], [-1.553, 2.501, 0.448], [-1.553, 0.602, 0.448], [-10.871, 2.501, 0.448], [-10.871, 0.602, 0.448], [-7.765, 2.501, 0.448], [-7.765, 0.602, 0.448], [-1.553, 0.014, 2.242], [-1.553, 3.089, 2.242], [-10.871, 0.014, 2.242], [-10.871, 3.089, 2.242], [-7.765, 0.014, 2.242], [-7.765, 3.089, 2.242], [-4.659, 0.014, 2.242], [-4.659, 3.089, 2.242], [-3.106, 2.501, 3.138], [-3.106, 0.602, 3.138], [0.0, 2.501, 3.138], [0.0, 0.602, 3.138], [-9.318, 2.501, 3.138], [-9.318, 0.602, 3.138], [-6.212, 2.501, 3.138], [-6.212, 0.602, 3.138], [0.0, 0.014, 4.931], [0.0, 3.089, 4.931], [-9.318, 0.014, 4.931], [-9.318, 3.089, 4.931], [-6.212, 0.014, 4.931], [-6.212, 3.089, 4.931], [-3.106, 0.014, 4.931], [-3.106, 3.089, 4.931], [-1.548, 2.5, 5.826], [-1.552, 0.602, 5.824], [-10.871, 2.501, 5.842], [-10.872, 0.599, 5.838], [-7.768, 2.499, 5.825], [-7.766, 0.602, 5.823], [-4.662, 2.503, 5.827], [-4.659, 0.605, 5.826], [-1.547, 4.986, 7.614], [-7.774, 4.984, 7.615], [-4.664, 4.995, 7.619], [-10.87, 4.983, 7.638], [-7.777, 3.088, 7.612], [-1.536, 3.089, 7.62], [-4.666, 3.094, 7.624], [-10.871, 3.082, 7.647], [-3.096, 2.504, 8.487], [-3.098, 0.612, 8.499], [-6.224, 0.61, 8.502], [-6.236, 2.506, 8.51], [-12.421, 2.493, 8.551], [-0.009, 0.594, 8.531], [-9.313, 0.592, 8.529], [-9.308, 2.49, 8.543], [-3.104, 5.014, 10.295], [-3.076, 3.131, 10.265], [-6.226, 5.004, 10.292], [-0.004, 4.98, 10.327], [-9.315, 4.965, 10.328], [-6.263, 3.122, 10.298], [-0.0, 3.081, 10.374], [-9.287, 3.078, 10.335], [-4.664, 2.597, 11.1], [-4.661, 0.711, 11.076], [-10.877, 0.613, 11.14], [-10.824, 2.498, 11.28], [-7.768, 0.587, 11.224], [-1.58, 2.525, 11.256], [-1.561, 0.62, 11.231], [-7.765, 2.506, 11.37], [-4.639, 0.781, 13.149], [-11.03, 4.851, 13.238], [-1.77, 4.933, 13.218], [-7.463, 0.063, 13.204], [-4.806, 3.4, 13.794], [-9.897, 2.453, 14.142], [-2.172, 2.426, 14.528], [-7.307, 2.448, 14.685], [-12.248, 1.126, 15.593], [-9.096, 4.85, 15.453], [-2.935, 4.887, 15.763], [-6.077, 4.936, 15.806], [-12.159, 3.585, 15.821], [-4.734, 2.412, 16.388], [-9.666, 2.366, 16.963], [-2.364, 2.388, 17.551], [-4.097, 4.856, 18.07], [-7.254, 3.62, 18.135], [-1.071, 4.876, 18.116], [-7.256, 1.157, 18.134], [-10.482, 4.862, 18.071], [-12.214, 2.382, 18.685], [-4.768, 2.376, 19.357], [-9.913, 2.381, 19.9], [-11.647, 4.856, 20.478], [-2.323, 3.624, 20.498], [-8.608, 4.872, 20.46], [-2.312, 1.128, 20.524], [-5.562, 4.862, 20.512], [-7.268, 2.396, 20.952], [-12.355, 2.375, 21.725], [-4.882, 2.379, 22.41]]}}], "run_times": ["structure search with the learned potential PET-MAD (191 atoms): 1,075 s on 16 vCPUs (AMD EPYC).", "r²SCAN relaxation in our DFT code (191 atoms): 559 s on 16 vCPUs (AMD EPYC).", "r²SCAN single point in our DFT code (191 atoms): 579 s on 16 vCPUs (AMD EPYC)."]}